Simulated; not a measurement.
{"formula": "Sr2Cu3Ga5", "space_group": "P-4m2", "property": "plasma frequency and Fermi velocity", "method": {"name": "r²SCAN", "program": "The DFT code and BoltzTraP2 26.3.1", "known_error": "In our tests on 28 metals, its plasma frequencies missed the measured ones by 13% in the median and were mostly too high, most of all in the magnets Fe and FeSn, at 1.7 and 2.6 times the measured."}, "notes": ["BoltzTraP2 interpolated the bands from 1768 irreducible k-points. The sums over the Fermi surface are at 300 K, without spin–orbit coupling. The plasma frequency is Drude's, unscreened. All electrons are taken to have one mean free path λ, which isn't calculated. Correlations that make electrons heavier are left out."], "structure": {"cell": {"a": 4.355, "c": 10.206}, "sites": [["Sr", "2g", 0, 0.5, 0.2405], ["Cu", "1a", 0, 0, 0], ["Cu", "2g", 0, 0.5, 0.8899], ["Ga", "1b", 0.5, 0.5, 0], ["Ga", "1c", 0.5, 0.5, 0.5], ["Ga", "1d", 0, 0, 0.5], ["Ga", "2g", 0, 0.5, 0.65]], "relaxed_in": "r²SCAN", "starting_structure": "a calculated one from the Alexandria database"}, "values": {"plasma_frequency_eV": 4.9, "rms_fermi_velocity_1e5_m_per_s": 7.25, "resistivity_times_mean_free_path_1e-16_ohm_m2": 16.0, "lowest_plasma_frequency_eV": 2.37, "highest_plasma_frequency_eV": 5.76, "resistivity_times_mean_free_path_along_best_axis_1e-16_ohm_m2": 11.8, "resistivity_times_mean_free_path_along_worst_axis_1e-16_ohm_m2": 56.0}, "ground_state": {"method": "r²SCAN", "program": "dft", "energy_above_hull_meV_per_atom": 77, "magnetic_order": "none"}, "notes_on_the_results": {"notes": ["The plasma frequency is 5.76 eV in the ab plane and 2.37 along c, with a root mean square of 4.90. On their own k-mesh, these sums have 0.34 states per eV and atom at the Fermi level.", "The resistivity times λ is 11.8 × 10⁻¹⁶ Ω m² in the ab plane and 56.0 along c, with a harmonic mean of 16.0.", "The remaining notes are on the crystal's structure and ground state.", "Another structure of this formula, one from Alexandria in space group Ibam, lies 39 meV per atom below the crystal."]}, "run_times": {"this_property": ["r²SCAN single point with band energies (10 atoms, 256 k-points, bands at 50 k-points): 36 s on 4 vCPUs (Intel Xeon).", "r²SCAN single point with band energies, 9 runs (10 atoms, 256 k-points): from 17 s (bands at 126 k-points) to 46 s (bands at 884 k-points) on 16 vCPUs, summing to 4.8 min.", "BoltzTraP2, band interpolation and Boltzmann transport, 5 runs (10 atoms): from 6 s (5 bands, 50 irreducible k-points) to 23 s (6 bands, 1,768 irreducible k-points) on 4 vCPUs (Intel Xeon), summing to 59 s.", "Together these used 84 vCPU-minutes."]}}